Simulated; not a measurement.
{"formula": "Y2Cu2O5", "space_group": "C2/m", "property": "dielectric response", "method": {"name": "r²SCAN finite displacements for the vibrations and the Born charges, by forces and Berry phases, and HSE06 perturbation theory for the electronic permittivity, at 0 K, in its magnetic order and averaged over that order's domains", "program": "dft", "known_error": "In our tests of this method on magnetic insulators in which HSE06 gave a value, most of them with a U, the electronic permittivity was typically 5% from the measured one (12 crystals, whose mean errors reached 10%), and the static one typically 7% (15, many measured at room temperature, whose mean errors reached 21%)."}, "notes": ["Perturbation theory here doesn't take r²SCAN with spin, so the electronic permittivity is HSE06's, on the same structure.", "The indices and the reflectance, at normal incidence, hold well below the gap and above the vibrations, and the polarisability is by Clausius and Mossotti's relation. A single permittivity is a mean over directions, and the single index and the reflectance follow from the mean electronic permittivity. The principal indices are listed lowest first, and the birefringence is their spread.", "Tensors have x along a and y in the plane of a and b, and a Born tensor is that of the atom at its site's listed position, with a row for each direction of the field. An element's sites are numbered in the structure's order.", "The listed frequencies are harmonic, at Γ and transverse, with each degenerate set given once. Stability away from Γ wasn't calculated.", "The remaining notes are on the crystal's structure and ground state.", "r²SCAN can choose the wrong magnetic order, or give one to a crystal that really has none."], "caution": "Some of these results are doubtful; see the notes after them.", "values": {"static_permittivity": 15.9, "electronic_permittivity": 4.68, "ionic_permittivity": 11.2, "refractive_index": 2.16, "principal_refractive_indices": [1.932, 2.176, 2.363], "birefringence": 0.431, "reflectance_below_the_gap": 0.135, "electronic_polarisability_Å3_per_formula_unit": 14.4, "static_permittivity_tensor": [[13.3, 0, -1.3], [0, 19.0, 0], [-1.3, 0, 15.5]], "electronic_permittivity_tensor": [[3.78, 0, 0.21], [0, 5.58, 0], [0.21, 0, 4.69]], "born_charges_e": [{"site": "Y", "mean": 3.93, "tensor": [[3.97, 0, -0.03], [0, 3.97, 0], [-0.04, 0, 3.84]]}, {"site": "Cu", "mean": 1.7, "tensor": [[0.64, 0, 0.41], [0, 2.46, 0], [0.51, 0, 2.0]]}, {"site": "O1", "mean": -1.87, "tensor": [[-1.56, 0, 0.12], [0, -2.16, 0], [0.07, 0, -1.9]]}, {"site": "O2", "mean": -2.49, "tensor": [[-2.26, 0, -0.61], [0, -2.31, 0], [-0.72, 0, -2.9]]}, {"site": "O3", "mean": -2.2, "tensor": [[-1.57, 0, 0.16], [0, -3.04, 0], [0.21, 0, -2.0]]}], "infrared_active_frequencies_cm-1": [143, 157, 188, 225, 274, 309, 358, 400, 444, 525, 563, 641], "permittivity_that_each_adds": [0.73, 2.32, 1.75, 1.35, 1.52, 1.02, 0.6, 0.74, 0.1, 0.54, 0.4, 0.17], "other_optical_frequencies_cm-1": [101, 132, 156, 192, 217, 258, 323, 366, 392, 449, 542, 613], "highest_polar_longitudinal_frequency_cm-1": 723}, "structure": {"cell": {"a": 12.34, "b": 3.894, "c": 4.89, "beta": 111.68}, "sites": [["Y", "4i", 0.3816, 0, 0.0977], ["Cu", "4i", 0.1033, 0, 0.3983], ["O", "2a", 0, 0, 0], ["O", "4i", 0.1903, 0, 0.8042], ["O", "4i", 0.4096, 0, 0.6245]], "relaxed_in": "r²SCAN", "starting_structure": "a calculated one from the Alexandria database"}, "ground_state": {"method": "r²SCAN", "program": "dft", "energy_above_hull_meV_per_atom": 61, "magnetic_order": "antiferromagnetic"}, "notes_on_the_results": {"notes": ["Of the 11.2 that the ions add to the mean permittivity, 2.32 comes from the vibration at 157 cm⁻¹ (kinetic energy 45% Y, 30% Cu and 25% O), 1.75 from that at 188 cm⁻¹ (49% O, 34% Y and 17% Cu) and 1.52 from that at 274 cm⁻¹ (71% O, 18% Cu and 11% Y). The lowest vibration that adds 0.1 or more is at 143 cm⁻¹ (57% Cu and 41% Y), and adds 0.73. The polar vibrations' mean frequency, weighted by what each adds and taken over inverse squares, is 212 cm⁻¹.", "The lowest optical vibration's kinetic energy is 49% Y and 48% Cu, and the highest one's 89% O and 11% Cu.", "Where the gap without exact exchange is narrow or closed, as it is here, HSE06's electronic permittivity can be far off.", "Whether it has a gap depends on its magnetic state, since it is a metal in at least one other that was tried.", "The structure's symmetry forbids piezoelectricity.", "For comparison, the crystal was relaxed again and calculated wholly in PBEsol, with a U of 7 eV on Cu. Its volume there is 1.0% smaller. Its gap on the k-mesh is then 1.11 eV. That gives a mean electronic permittivity of 7.06 and a static one of 19.7, with the lowest vibration at 93 cm⁻¹. That relaxation, and any run in PBEsol with phonons or Berry phases, count in this record's times, but not in its values.", "The remaining notes are on the crystal's structure and ground state.", "Another structure of this formula, a measured one (COD 1539599) in space group Pna2_1, lies 30 meV per atom below the crystal.", "Without a U, the gap in r²SCAN of a compound with moments on an open d shell can be several times too narrow."]}, "run_times": {"this_property": ["r²SCAN finite-difference Γ-point phonons with their ground state (18 atoms, 120 k-points, spin-polarised): 4.7 min on 16 vCPUs (AMD EPYC).", "r²SCAN single point with Berry-phase polarisation, 28 runs (18 atoms, 240 k-points, spin-polarised): 36 to 98 s each on 16 vCPUs, summing to 26 min.", "HSE06 single point (18 atoms, 48 k-points, spin-polarised): 2.1 min on 16 vCPUs (Intel Xeon).", "HSE06 DFPT permittivity and Born charges with their ground state (18 atoms, 48 k-points, further k-points of its own for the field's response, spin-polarised): 22 min on 32 vCPUs (Intel Xeon).", "PBEsol+U single point, 4 runs (18 atoms, spin-polarised): from 10 s (24 k-points, light settings) to 21 s (60 k-points) on 4 vCPUs (AMD EPYC), summing to 60 s.", "PBEsol+U single point (18 atoms, 192 k-points, spin-polarised): 16 s on 16 vCPUs (AMD EPYC).", "PBEsol+U search for the lowest filling of the orbitals, 2 runs (18 atoms, 18 k-points, spin-polarised, light settings): 8 to 14 s each on 4 vCPUs (AMD EPYC).", "PBEsol+U relaxation (18 atoms, 60 k-points, spin-polarised, 6 steps): 21 s on 16 vCPUs (AMD EPYC).", "PBEsol+U single point with band energies, 3 runs (18 atoms, 192 k-points, spin-polarised): from 17 s (bands at 15 k-points) to 26 s (bands at 196 k-points) on 16 vCPUs (AMD EPYC), summing to 64 s.", "PBEsol+U DFPT Γ-point phonons, permittivity and Born charges with their ground state (18 atoms, 120 k-points, further k-points of its own for the field's response, spin-polarised): 2.2 min on 16 vCPUs (AMD EPYC).", "Together these used 22 vCPU-hours."]}}